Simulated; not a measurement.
{"formula": "CaAuAl3", "space_group": "I4mm", "property": "relaxed structure and formation energy", "method": {"name": "r²SCAN", "program": "our DFT code", "known_error": "On alloys and other crystals with few anions or none in our tests, it missed measured formation enthalpies by 0.05 eV per atom and volumes by 1.5% on average. Its competing phases and elements may have used one too. Put on one zero, their energies agreed within 0.13 meV per atom in nine of ten, but about one magnetic run in fifty ended in another state."}, "notes": ["A learned potential took the relaxation's first steps, and DFT finished it. No distortion of lower symmetry was looked for, except any that an order of spins or orbitals brings, so the crystal may be unstable against one.", "The values with spin–orbit coupling rest on a further run, with no atom moved. All the others leave it out. In our tests on six compounds, our DFT code and VASP differed by 0.01 eV per atom on average in the coupling's effect on the formation energy.", "The hull is built from a list of measured and predicted phases of these elements, in the same method. Most of those were relaxed by a learned potential and then loosely by DFT, which in a few left the potential's cell as it was.", "In our tests the cohesive energies of 22 transition metals missed by 0.4 eV per atom on average, and a compound carries its elements' errors in proportion.", "The states at the Fermi level are averaged over about 0.1 eV.", "A label such as Al1 counts that element's sites, in the structure's order.", "The formation energy is relative to fcc Ca, fcc Au and fcc Al.", "Our list of phases has no other structure of this formula, so none was compared.", "The relaxed crystal is itself among the listed phases, one from the Materials Project."], "values": {"formation_energy_eV_per_atom": -0.541, "energy_above_hull_meV_per_atom": 0, "cohesive_energy_eV_per_atom": 3.8, "band_gap_eV": 0.0, "states_at_fermi_level_per_eV_per_atom": 0.35, "unenhanced_sommerfeld_coefficient_mJ_per_K2_per_mol_of_atoms": 0.83, "density_g_per_cm3": 5.24, "volume_Å3_per_atom": 20.14, "magnetic_order": "none", "formation_energy_with_spin_orbit_eV_per_atom": -0.558, "band_gap_with_spin_orbit_eV": 0.0, "states_at_fermi_level_with_spin_orbit_per_eV_per_atom": 0.35, "dimensions_of_bonding": 3, "is_polar": true, "nearest_neighbours_Å": {"Au–Al": 2.52, "Ca–Al": 3.21}, "neighbours": {"Ca": "12 Al (4 at 3.21, 4 at 3.51 and 4 at 3.60 Å) and 4 Au at 3.22 Å", "Au": "5 Al (1 at 2.52 and 4 at 2.61 Å) and 4 Ca at 3.22 Å", "Al1": "1 Au at 2.52 Å, 4 Al at 2.68 Å and 4 Ca at 3.21 Å", "Al2": "2 Au at 2.61 Å, 6 Al (2 at 2.68 and 4 at 2.96 Å) and 4 Ca (2 at 3.51 and 2 at 3.60 Å) [distorted cuboctahedron]"}, "lowest_mixture_of_other_formulas": [{"formula": "CaAuAl2", "space_group": "Cmcm", "share_of_atoms": 0.436, "formation_energy_eV_per_atom": -0.62, "structure_is_by_analogy": true}, {"formula": "Ca2AuAl7", "space_group": "P4mm", "share_of_atoms": 0.364, "formation_energy_eV_per_atom": -0.399, "structure_is_by_analogy": true}, {"formula": "CaAu3Al7", "space_group": "R-3c", "share_of_atoms": 0.2, "formation_energy_eV_per_atom": -0.496, "structure_is_by_analogy": true}], "energy_above_that_mixture_meV_per_atom": -26}, "structure": {"cell": {"a": 4.182, "c": 11.517}, "sites": [["Ca", "2a", 0, 0, 0], ["Au", "2a", 0, 0, 0.3903], ["Al", "2a", 0, 0, 0.6095], ["Al", "4b", 0, 0.5, 0.2547]], "relaxed_in": "r²SCAN", "before_relaxation": {"source": "a calculated one from the Materials Project", "space_group": "I4mm", "cell": {"a": 4.167, "c": 11.579}, "sites": [["Ca", "2a", 0, 0, 0], ["Au", "2a", 0, 0, 0.3909], ["Al", "2a", 0, 0, 0.6097], ["Al", "4b", 0, 0.5, 0.255]]}}, "notes_on_the_results": {"notes": ["No moments survive from a start with parallel spins."]}, "run_times": {"relaxation_and_ground_state": ["The learned potential PET-MAD, first guess at the structure, which DFT may not use (5 atoms): 14 s on 4 vCPUs (AMD EPYC).", "Our DFT code, r²SCAN single point, 4 runs (5 atoms): from 7 s (288 k-points, light settings) to 13 s (100 k-points, spin-polarised) on 4 vCPUs (AMD EPYC), summing to 41 s.", "Our DFT code, r²SCAN relaxation, 2 runs (5 atoms): 19 s (864 k-points, 5 steps) and 21 s (400 k-points, 6 steps) on 4 vCPUs (AMD EPYC).", "Our DFT code, r²SCAN single point with band energies (5 atoms, 512 k-points, bands at 187 k-points): 18 s on 4 vCPUs (AMD EPYC).", "Our DFT code, r²SCAN single point with density of states (5 atoms, 243 k-points, 1,944-point k-mesh for the density of states): 17 s on 4 vCPUs (AMD EPYC).", "Our DFT code, r²SCAN+SOC single point with density of states (5 atoms, 243 k-points, 1,944-point k-mesh for the density of states): 17 s on 16 vCPUs (AMD EPYC).", "Together these used 13 vCPU-minutes."]}}